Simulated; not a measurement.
{"formula": "Sr2ZnMoO6", "space_group": "I4/m", "property": "point defect", "of": {"defect": "Mn on Zn's site"}, "method": {"name": "DD-RSH-CAM supercell at one k-point, with the atoms held where r²SCAN left them after a search in PBEsol, and corrected for its size", "program": "VASP 6.6.1, with our DFT code for the band gap and the permittivities, and pydefect 0.10.1 for the correction", "known_error": "Only four levels of V to Ni in semiconductors were checked, which were 0.5 eV from measured ones on average and up to 1.2."}, "notes": ["Charges from +5 to −1 were calculated, in a supercell of 60 atoms whose images lie 9.7 Å apart. There, at one mean-value k-point, away from Γ, VASP relaxed 38 defect structures with PBEsol, and then, with r²SCAN, the best at each charge that the defect held. A relaxation stops, often at its first step in the second functional, once it is predicted to gain under 4 meV more in the first or 8 meV in the second, and that gain is counted. One that runs out of steps may have up to 50 meV left. The size correction (after Kumagai and Oba) uses a static permittivity of 30 to 37 by axis.", "Only the nearest neighbours are listed, so longer bonds may be left out.", "The remaining notes are on the crystal's structure and ground state.", "The gap in r²SCAN is typically 20 to 30% too narrow, by our tests."], "caution": "Some of these results are doubtful; see the notes after them.", "structure": {"cell": {"a": 5.562, "c": 8.019}, "sites": [["Sr", "4d", 0, 0.5, 0.25], ["Zn", "2a", 0, 0, 0], ["Mo", "2b", 0, 0, 0.5], ["O", "4e", 0, 0, 0.2607], ["O", "8h", 0.2189, 0.302, 0]], "relaxed_in": "r²SCAN", "starting_structure": "a measured one from the Crystallography Open Database"}, "values": {"host_band_gap_eV": 4.7, "stable_charges": null, "transition_levels": [{"charges": "+4/+3", "above_valence_band_eV": null, "below_conduction_band_eV": null}, {"charges": "+3/+2", "above_valence_band_eV": null, "below_conduction_band_eV": null}, {"charges": "+2/+1", "above_valence_band_eV": null, "below_conduction_band_eV": null}, {"charges": "+1/0", "above_valence_band_eV": null, "below_conduction_band_eV": null}]}, "ground_state": {"method": "r²SCAN", "program": "our DFT code", "energy_above_hull_meV_per_atom": 3, "magnetic_order": "none"}, "notes_on_the_results": {"notes": ["VASP then ran DD-RSH-CAM on seven of the defect's structures and on the perfect cell, with the atoms held. Those are the states that were stable in r²SCAN or might become so, with any other spin that lay lowest in PBEsol but that neither of the two could hold, and the hybrid hasn't tested any other charge. The valence-band top is the perfect cell's highest level, moved by r²SCAN's step from its k-point to the true top, and the gap of 4.7 eV is DD-RSH-CAM's by our DFT code. DD-RSH-CAM's share of exact exchange falls from 100% at short range to 21% at long range, which is the inverse of the crystal's electronic permittivity, and is half way between at 0.3 Å. Where a band edge is made of d levels whose shell isn't full, DD-RSH-CAM's gap can be far too wide: by 1 to 3 eV in the monoxides from MnO to NiO (Liu et al., 2020, J. Phys.: Condens. Matter 32, 015502). In our tests it is 0.7 eV too wide in TiO₂, whose shell is empty, and in LiCoO₂, whose cobalt has no moment, it is 6.5 eV where HSE06 gives 4.2.", "As the Fermi level rises through the gap, the defect's charge seems to go from +4 to +3, then +2, then +1, then 0. (+4/+3) isn't settled, and came out 0.84 eV above the valence-band top and 3.86 eV below the conduction-band bottom. (+3/+2) isn't settled, and came out 1.44 eV above the valence-band top and 3.26 eV below the conduction-band bottom. (+2/+1) isn't settled, and came out 2.33 eV above the valence-band top and 2.37 eV below the conduction-band bottom. (+1/0) isn't settled, and came out 3.13 eV above the valence-band top and 1.57 eV below the conduction-band bottom. No negative state was found to be stable in the gap.", "Counting from the valence-band top, the study from r²SCAN's energies, in HSE06's gap of 3.6 eV, has (+5/+4) at 0.70 eV; (+4/+3) at 0.86 eV; (+3/+2) at 1.02 eV; (+2/+1) at 2.87 eV; (+1/0) at 2.97 eV. That puts (+5/+4) 2.95 eV, (+4/+3) 2.78 eV, (+3/+2) 2.63 eV, (+2/+1) 0.77 eV and (+1/0) 0.67 eV below HSE06's conduction-band bottom.", "At a charge of +3, with two unpaired electrons and 71% of the atoms' spin on one Mn, it has 6 O at 1.83 to 1.97 Å, where Zn had 6 O at 2.08 Å. At a charge of +2, with three unpaired electrons and 90% of the atoms' spin on one Mn, it has 6 O at 1.91 to 1.96 Å, where Zn had 6 O at 2.08 Å. At a charge of +4, with one unpaired electron and 59% of the atoms' spin on one Mn, it has 5 O at 1.69 to 1.83 Å, where Zn had 6 O at 2.08 Å (of which 1 O is now 2.35 Å away). At a charge of +1, with four unpaired electrons and 95% of the atoms' spin on one Mn, it has 6 O at 1.91 to 2.12 Å, where Zn had 6 O at 2.08 Å. At a charge of 0, with five unpaired electrons and 94% of the atoms' spin on one Mn, it has 6 O at 2.07 to 2.10 Å, where Zn had 6 O at 2.08 Å.", "At a charge of +4, DD-RSH-CAM leaves a force of 4.7 eV/Å, net of any in the perfect cell, on an atom, so that state might gain up to some tenths of an eV by relaxing.", "Where Mn has a partly filled d or f shell, its levels are less sure, since its structures and spins come from semilocal functionals, and a hybrid too can misplace such a shell. At a charge of +4 the host's own atoms have taken moments in the hybrid, which the runs without spin lack. That can make it far too stable, so these levels and energies can't be trusted."]}, "run_times": {"this_property": ["Our DFT code, r²SCAN DFPT permittivity and Born charges with their ground state (10 atoms, 5×5×5 k-mesh, further k-points of its own for the field's response): 10 s on 16 vCPUs (AMD EPYC).", "Our DFT code, RPA@r²SCAN dielectric matrix at one q-point with its ground state (10 atoms, 4 k-points, 1,113 empty bands, 150 eV screening cutoff): 14 s on 16 vCPUs (AMD EPYC).", "Our DFT code, DD-RSH-CAM single point (10 atoms, 4×4×4 k-mesh): 24 s on 16 vCPUs (AMD EPYC).", "Our DFT code, DD-RSH-CAM's screened stand-in single point with band energies (10 atoms, 4×4×4 k-mesh, bands at 4 k-points): 48 s on 16 vCPUs (AMD EPYC).", "Our DFT code, r²SCAN single point (10 atoms, 4×4×4 k-mesh): 12 s on 4 vCPUs (AMD EPYC 7R43).", "Our DFT code, HSE06 single point with band energies (10 atoms, 4×4×4 k-mesh, bands at 4 k-points): 35 s on 16 vCPUs (AMD EPYC).", "Our DFT code, r²SCAN single point with band energies (10 atoms, 6×6×6 k-mesh, bands at 4 k-points): 8 s on 4 vCPUs (AMD EPYC).", "Our DFT code, r²SCAN DFPT Γ-point phonons, permittivity and Born charges with their ground state (10 atoms, 5×5×5 k-mesh, further k-points of its own for the field's response): 21 s on 16 vCPUs (AMD EPYC).", "pydefect, finite-size charge corrections, 49 runs: 1 to 4 s each on 4 vCPUs, summing to 1.9 min.", "Its runs, timed or not, include those on the perfect crystal, and the semilocal search for the defect's structures."]}}